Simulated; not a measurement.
{"formula": "Ag2AlAsSe4", "space_group": "I-4", "property": "surface energy and band edges", "of": {"face": "(1 1 0)", "terminations": ["Se, with AgAs at 0.15 Å beneath it as cut", "AgAlSe2, with Se at 1.99 Å beneath it as cut"]}, "method": {"name": "r²SCAN+rVV10 on a slab, with HSE06 for the band edges that are marked so", "program": "dft", "known_error": "In our tests on ten faces, ionisation energies were on average 0.4 eV off in HSE06 and 0.8 in r²SCAN, and up to 1.1 and 1.7 too low (MgO), and seven faces' affinities 0.3 and 0.4 eV off on average, and up to 0.9 and 1.2; the surface energy is untested."}, "notes": ["The cut breaks 4.1 Ag–Se (2.63 to 2.65 Å), 2.1 Al–Se (2.39 Å) and 2.1 As–Se (2.60 Å) bonds per nm², for the two new faces together.", "The slab's two sides differ, so its energy and stress are their means, and any pair of numbers is in the order of the terminations.", "The slab is bare and stoichiometric. A learned potential (PET-OMat) chose its cut and starting positions, from which r²SCAN+rVV10 relaxed it, with its middle held. A reconstruction may have been missed.", "The remaining notes are on the crystal's structure and ground state.", "r²SCAN+rVV10 puts Cu's and Ag's filled d levels too high, so such a compound's gap is typically 0.6 to 1.1 eV too narrow, and can close."], "caution": "Some of these results are doubtful; see the notes after them.", "structure": {"cell": {"a": 6.054, "c": 11.308}, "sites": [["Ag", "2a", 0, 0, 0], ["Ag", "2c", 0, 0.5, 0.25], ["Al", "2b", 0, 0, 0.5], ["As", "2d", 0, 0.5, 0.75], ["Se", "8g", 0.2304, 0.2342, 0.618]], "relaxed_in": "r²SCAN+rVV10", "starting_structure": "a calculated one from the Alexandria database", "slab": {"atoms": 40, "thickness_A": 21.4, "surface_cell": {"a": 7.09, "b": 7.09, "gamma": 105.7}}}, "values": {"mean_surface_energy_J_per_m2": 0.26, "ionisation_energy_eV": [5.4, 5.35], "electron_affinity_eV": [4.31, 4.25], "ionisation_energy_hse06_eV": [5.57, 5.53], "electron_affinity_hse06_eV": [4.09, 4.05], "mean_tensile_surface_stress_averaged_over_directions_N_per_m": 1.0, "outer_atoms_move_out_from_slab_middle_A": [{"Se": 0.04}, {"Se": {"least": -0.43, "greatest": 0.47}, "Al": -0.73, "Ag": -0.75}]}, "ground_state": {"method": "r²SCAN+rVV10", "program": "dft", "energy_above_hull_meV_per_atom": 127, "magnetic_order": "none"}, "notes_on_the_results": {"notes": ["Relaxing forms new Ag–Ag bonds of 2.92 Å.", "It moves Ag atoms by up to 1.1 Å, so the values are of a face that has rearranged, and may no longer end as it was cut."]}, "run_times": {"this_property": ["The learned potential PET-OMat, first guess at the structure, which DFT may not use (8 atoms): 8 s on 4 vCPUs (AMD EPYC).", "The learned potential PET-OMat, screening and relaxations of candidate slabs, 3 runs (at most 128 atoms): from 81 s (1 face) to 5.9 min (14 faces) on 16 vCPUs (Intel Xeon), summing to 9.1 min.", "r²SCAN+rVV10 single point, 11 runs: from 13 s (24 atoms, 9 k-points, cell with vacuum) to 5.4 min (96 atoms, 27 k-points, cell with vacuum) on 16 vCPUs, summing to 11 min.", "r²SCAN+rVV10 single point, 5 runs: from 21 s (8 atoms, 54 k-points) to 63 s (16 atoms, 32 k-points) on 4 vCPUs (Intel Xeon), summing to 3.4 min.", "r²SCAN+rVV10 relaxation in a fixed cell, 5 runs (cell with vacuum): from 20 s (24 atoms, 9 k-points, 7 steps) to 2.5 min (48 atoms, 6 k-points, 24 steps) on 16 vCPUs (AMD EPYC), summing to 5.5 min.", "r²SCAN+rVV10 single point with band energies, 2 runs (cell with vacuum): 66 s (48 atoms, 8 k-points, bands at 17 k-points) and 84 s (40 atoms, 9 k-points, bands at 20 k-points) on 16 vCPUs.", "r²SCAN+rVV10 single point with band energies, 2 runs (8 atoms, bands at 1 k-point): 14 s (32 k-points) and 17 s (75 k-points) on 4 vCPUs (Intel Xeon).", "HSE06 single point with band energies (8 atoms, 75 k-points, bands at 9 k-points): 25 s on 16 vCPUs (AMD EPYC).", "HSE06 single point (24 atoms, 4 k-points, cell with vacuum): 30 s on 16 vCPUs (AMD EPYC).", "Together these used 8.1 vCPU-hours.", "These runs were for 4 cuts of its faces together."]}}